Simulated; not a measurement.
{"material": "YIr₂ on AlN(0001)", "family": "contacts to nitride semiconductors", "design": {"semiconductor": "AlN", "face": "(0001)", "contact": "YIr2"}, "name": "YIr₂ on AlN(0001)", "semiconductor": "AlN", "semiconductor_face": "(0001)", "contact": "YIr2", "contact_structure": "relaxed from COD 2310885", "contact_space_group": "Fd-3m", "spin": "none, so any magnetic order is left out", "terminating_element": null, "segregated_element": null, "method": "Periodic cells of alternating semiconductor and contact, each with two interfaces and its own orientation of the contact, which takes the strain. The learned potential PET-MAD chose each cell's endings and arrangement. Our DFT code then relaxed all but the semiconductor's middle in r²SCAN (PAW, 480 eV). A barrier joins r²SCAN's Fermi level to the bulk's HSE06 band edges through the electrostatic potential in that middle, with spin–orbit coupling in the valence edge. It is the named face's, and the interface energy is the mean of that face's and the opposite one's. The interface energy is against the bulk semiconductor and the strained contact, whose strain energy is the learned potential's, at the chemical potentials given, which are in the middle of any range that is left free, and against the pure element for any added atoms. That with no reservoir has each cell at the potentials that favour it least, of those that the two crystals allow. A relaxation has settled once its forces are under 0.12 eV/Å and the next step promises under 0.03 eV, or once they are under 0.35 eV/Å and two steps have gained under 0.03 eV.", "check_against_measurements": {"summary": "This method failed its comparison with measurements on such contacts. Against published electron barriers of 13 contacts on GaN and AlN, it was 1.16 eV off (root mean square), though studies of n-type and p-type layers differ by more than that among themselves. Within one study, the difference between two contacts was 1.00 eV off, which is worse than the 0.42 eV of predicting none. AlGaN₂, BN, most compounds and interface energies are unchecked. That comparison came before the search was made to favour stoichiometric faces, and a rerun of most of its cases was still worse than predicting none. The calculated gaps of GaN and AlN are 3.15 and 5.61 eV, against a measured 3.43 (Liu et al., MRS Proceedings) and 6.02 (Physical Review B 82, 075208, 2010). So these values are this method's, and aren't known to be a real contact's.", "properties": {}}, "notes": ["with one cell, the barrier is that of the arrangement found, and another search could give a different one", "on this polar face the barrier is rough, as the potential's slope in the semiconductor's middle is followed in a straight line to the face", "every interface is clean and at 0 K; the search lets the outer 3 to 4 Å of each crystal mix, which for a reactive metal can take up most or all of the contact, as that may be only 11 Å thick", "the search is short and can miss the lowest arrangement, and the barriers have no image lowering or band bending", "the k-mesh is shifted to leave out the zone's centre, so states at a band's very edge aren't sampled; a negative barrier means that the Fermi level lies in the band, and its size is rough", "VASP supplied the band edges' small steps from the k-mesh to the true extrema, and the spin–orbit shift", "in choosing the cells, any more or less N than a stoichiometric face has was priced at whichever end of the semiconductor's range of chemical potentials favours it least", "the search could add or remove outer atoms, so the element that meets the contact needn't be the one that usually ends this face"], "electron_barrier_eV": 2.99, "hole_barrier_eV": 2.62, "hse06_band_gap_eV": 5.61, "interface_energy_J_per_m2": 1.67, "interface_energy_with_no_reservoir_J_per_m2": 2.31, "values_are": "means over the cells", "cells_without_a_result": 0, "barrier_standard_error_eV": 0.27, "barrier_standard_error_is": "from the 0.27 eV by which such a contact's cells usually scatter", "chemical_potentials_against_the_elements_eV": {"Al": -1.63, "N": -1.63, "Y": -1.33, "Ir": -0.66}, "cells": [{"contact_face": "(111)", "contact_strains_percent": [0.9, 0.9], "area_angstrom2": 25.1, "formula": "Al26Ir11N26Y7", "electron_barrier_eV": 2.99, "hole_barrier_eV": 2.62, "interface_energy_J_per_m2": 1.67, "rough_electron_barrier_at_the_opposite_face_eV": 1.94, "k_mesh": [6, 6, 1], "largest_force_eV_per_angstrom": 0.134, "relaxation_settled": true, "thickest_mixed_layer_angstrom": 0.0, "contact_atoms": 18, "contact_atoms_over_3.6_angstrom_from_the_semiconductors": 12, "structure_from_the_learned_potential": {"lattice_angstrom": [[0.0, 5.38, 0.0], [-4.659, -2.69, 0.0], [-0.014, -1.974, 35.596]], "species": ["Ir", "Ir", "Ir", "Y", "Y", "N", "N", "N", "Al", "Al", "Al", "N", "N", "N", "Al", "Al", "Al", "N", "N", "N", "Al", "Al", "Al", "N", "N", "N", "Al", "Al", "Al", "N", "N", "N", "Al", "Al", "Al", "N", "N", "N", "Al", "Al", "Al", "N", "N", "N", "Al", "Al", "Al", "N", "N", "N", "Al", "Al", "Al", "N", "N", "Al", "Al", "Y", "Ir", "Ir", "Ir", "Y", "Ir", "Y", "Ir", "Ir", "Ir", "Y", "Ir", "Y"], "cartesian_positions_angstrom": [[-4.59, -1.805, -14.239], [-2.365, -0.49, -14.244], [-2.34, 2.304, -14.245], [-4.658, 0.894, -12.596], [-1.552, 0.893, -11.904], [-3.101, 0.052, -10.342], [-1.511, 2.654, -10.342], [-0.051, -0.023, -10.342], [-4.599, -0.889, -9.654], [-1.576, 4.423, -9.655], [-3.145, 1.838, -9.654], [-4.648, -0.9, -7.781], [-3.109, 1.802, -7.782], [-1.56, 4.474, -7.782], [-1.55, 2.684, -7.164], [-3.104, 0.004, -7.164], [-0.006, -0.001, -7.164], [-3.106, 0.001, -5.281], [-0.002, -0.001, -5.281], [-1.552, 2.688, -5.281], [0.0, 1.792, -4.674], [-1.554, 4.482, -4.674], [-3.106, 1.793, -4.674], [0.0, 1.793, -2.781], [-1.553, 4.483, -2.781], [-3.106, 1.793, -2.781], [-3.106, 0.0, -2.193], [0.0, 0.0, -2.193], [-1.553, 2.69, -2.193], [-3.106, 0.0, -0.294], [0.0, 0.0, -0.294], [-1.553, 2.69, -0.294], [0.0, 1.793, 0.294], [-1.553, 4.483, 0.294], [-3.106, 1.793, 0.294], [0.0, 1.793, 2.193], [-1.553, 4.483, 2.193], [-3.106, 1.793, 2.193], [-3.106, 0.0, 2.781], [0.0, 0.0, 2.781], [-1.553, 2.69, 2.781], [-3.103, -0.001, 4.673], [-0.004, -0.002, 4.804], [-1.553, 2.692, 4.672], [0.001, 1.852, 5.25], [-1.605, 4.453, 5.264], [-3.056, 1.766, 5.252], [0.007, 1.826, 7.163], [-3.072, 1.783, 7.167], [-1.582, -0.913, 7.201], [-4.656, -2.688, 7.242], [-3.116, 0.013, 7.86], [-1.542, 2.677, 7.86], [-3.22, 0.09, 9.691], [-1.53, 2.565, 9.694], [-2.962, 1.72, 10.569], [-0.009, 1.999, 10.614], [-1.714, -0.972, 11.108], [-4.041, -2.296, 12.422], [-3.982, 0.432, 12.841], [-1.709, 1.692, 12.864], [-1.62, 4.374, 14.384], [0.014, 1.622, 14.867], [-3.154, 1.691, 15.456], [-3.122, -1.045, 17.074], [-0.803, 0.292, 17.062], [-0.796, 2.971, 17.052], [-3.119, 1.625, 18.646], [-1.549, 4.296, 19.26], [-0.009, 1.618, 19.717]]}, "structure_relaxed_in_r2scan": {"lattice_angstrom": [[0.0, 5.38, 0.0], [-4.659, -2.69, 0.0], [-0.055, -1.909, 35.392]], "species": ["Ir", "Ir", "Ir", "Y", "Y", "N", "N", "N", "Al", "Al", "Al", "N", "N", "N", "Al", "Al", "Al", "N", "N", "N", "Al", "Al", "Al", "N", "N", "N", "Al", "Al", "Al", "N", "N", "N", "Al", "Al", "Al", "N", "N", "N", "Al", "Al", "Al", "N", "N", "N", "Al", "Al", "Al", "N", "N", "N", "Al", "Al", "Al", "N", "N", "Al", "Al", "Y", "Ir", "Ir", "Ir", "Y", "Ir", "Y", "Ir", "Ir", "Ir", "Y", "Ir", "Y"], "cartesian_positions_angstrom": [[-4.604, -1.846, -14.247], [-2.385, -0.494, -14.227], [-2.339, 2.289, -14.25], [-4.659, 0.89, -12.664], [-1.551, 0.896, -11.915], [-3.094, 0.053, -10.302], [-1.513, 2.653, -10.302], [-0.052, -0.016, -10.302], [-4.601, -0.885, -9.656], [-1.572, 4.427, -9.657], [-3.145, 1.838, -9.657], [-4.645, -0.899, -7.761], [-3.11, 1.807, -7.762], [-1.562, 4.473, -7.762], [-1.548, 2.684, -7.171], [-3.103, 0.007, -7.171], [-0.008, -0.001, -7.171], [-3.106, 0.002, -5.274], [-0.002, -0.001, -5.274], [-1.551, 2.689, -5.274], [0.001, 1.792, -4.678], [-1.554, 4.483, -4.678], [-3.106, 1.794, -4.678], [0.0, 1.793, -2.781], [-1.553, 4.483, -2.781], [-3.106, 1.793, -2.781], [-3.106, 0.0, -2.193], [0.0, 0.0, -2.193], [-1.553, 2.69, -2.193], [-3.106, 0.0, -0.294], [0.0, 0.0, -0.294], [-1.553, 2.69, -0.294], [0.0, 1.793, 0.294], [-1.553, 4.483, 0.294], [-3.106, 1.793, 0.294], [0.0, 1.793, 2.193], [-1.553, 4.483, 2.193], [-3.106, 1.793, 2.193], [-3.106, 0.0, 2.781], [0.0, 0.0, 2.781], [-1.553, 2.69, 2.781], [-3.102, -0.002, 4.678], [-0.004, -0.002, 4.674], [-1.552, 2.693, 4.677], [0.0, 1.792, 5.267], [-1.553, 4.482, 5.288], [-3.107, 1.795, 5.268], [-0.001, 1.789, 7.155], [-3.106, 1.795, 7.156], [-1.554, -0.897, 7.204], [-4.65, -2.686, 7.748], [-3.124, 0.008, 7.785], [-1.55, 2.673, 7.79], [-3.258, 0.08, 9.63], [-1.569, 2.546, 9.641], [-3.152, 1.817, 10.323], [-0.021, 1.827, 10.403], [-1.639, -0.911, 10.866], [-4.012, -2.248, 12.438], [-3.997, 0.469, 12.675], [-1.722, 1.743, 12.694], [-1.649, 4.39, 14.169], [-0.055, 1.665, 14.723], [-3.193, 1.704, 15.252], [-3.161, -1.015, 16.865], [-0.864, 0.32, 16.867], [-0.851, 3.024, 16.854], [-3.17, 1.658, 18.435], [-1.607, 4.338, 19.061], [-0.061, 1.655, 19.473]]}}], "notes_on_the_results": {"notes": ["the search could add or remove atoms at the chemical potentials given, as if from a reservoir, and the interface energy includes what that gained; had the two crystals been their only source, with pure elements left over, the same cells would give 2.31 J/m², or less if those elements reacted in turn"]}, "run_times": ["structure search with the learned potential PET-MAD (70 atoms): 554 s on 16 vCPUs (AMD EPYC).", "r²SCAN relaxation in our DFT code (70 atoms): 316 s on 16 vCPUs (Intel Xeon).", "r²SCAN single point in our DFT code (70 atoms): 109 s on 16 vCPUs (AMD EPYC)."]}